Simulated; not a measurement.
{"formula": "Sr2Rh3Ge5", "space_group": "Ibam", "property": "relaxed structure and formation energy", "method": {"name": "r²SCAN", "program": "dft", "known_error": "On alloys and other crystals with few anions or none in our tests, it missed measured formation enthalpies by 0.05 eV per atom and volumes by 1.5% on average. Its competing phases and elements may have used any of our builds. Put on one zero, their energies agreed within 0.13 meV per atom in nine of ten, but about one magnetic run in fifty ended in another state."}, "notes": ["A learned potential took the relaxation's first steps, and DFT finished it. No distortion of lower symmetry was looked for, except any that an order of spins or orbitals brings, so the crystal may be unstable against one.", "The hull is built from a list of measured and predicted phases of these elements, in the same method. Most of those were relaxed by a learned potential and then loosely by DFT, which in a few left the potential's cell as it was.", "In our tests the cohesive energies of 22 transition metals missed by 0.4 eV per atom on average, and a compound carries its elements' errors in proportion.", "The states at the Fermi level are averaged over about 0.1 eV.", "A label such as Rh1 counts that element's sites, in the structure's order.", "The formation energy is relative to fcc Sr (ferromagnetic in r²SCAN, unlike the real metal; the moments lower that metal by about 8 meV per Sr atom), fcc Rh and diamond Ge.", "Our list of phases has no other structure of this formula, so none was compared."], "structure": {"cell": {"a": 10.169, "b": 12.495, "c": 5.949}, "sites": [["Sr", "8j", 0.2313, 0.3651, 0], ["Rh", "4a", 0, 0, 0.25], ["Rh", "8j", 0.0997, 0.6394, 0], ["Ge", "4b", 0.5, 0, 0.25], ["Ge", "8g", 0, 0.2184, 0.25], ["Ge", "8j", 0.1608, 0.0991, 0]], "relaxed_in": "r²SCAN", "before_relaxation": {"source": "a calculated one from the Alexandria database", "space_group": "Ibam", "cell": {"a": 10.241, "b": 12.589, "c": 6.006}, "sites": [["Sr", "8j", 0.2315, 0.3648, 0], ["Rh", "4a", 0, 0, 0.25], ["Rh", "8j", 0.1002, 0.6394, 0], ["Ge", "4b", 0.5, 0, 0.25], ["Ge", "8g", 0, 0.2188, 0.25], ["Ge", "8j", 0.1613, 0.0986, 0]]}}, "values": {"formation_energy_eV_per_atom": -0.679, "energy_above_hull_meV_per_atom": 48, "cohesive_energy_eV_per_atom": 4.61, "band_gap_eV": 0.0, "states_at_fermi_level_per_eV_per_atom": 0.43, "unenhanced_sommerfeld_coefficient_mJ_per_K2_per_mol_of_atoms": 1.01, "density_g_per_cm3": 7.44, "volume_Å3_per_atom": 18.9, "magnetic_order": "none", "dimensions_of_bonding": 3, "is_polar": false, "nearest_neighbours_Å": {"Rh–Ge": 2.49, "Sr–Ge": 3.12}, "neighbours": {"Sr": "10 Ge at 3.12 to 3.40 Å and 6 Rh at 3.26 to 3.54 Å", "Rh1": "6 Ge (4 at 2.53 and 2 at 2.73 Å), 2 Rh at 2.97 Å and 4 Sr at 3.54 Å", "Rh2": "5 Ge (1 at 2.49, 2 at 2.51 and 2 at 2.53 Å) and 4 Sr (2 at 3.26, 1 at 3.30 and 1 at 3.37 Å)", "Ge1": "4 Rh at 2.51 Å, 2 Ge at 2.97 Å and 4 Sr at 3.25 Å", "Ge2": "3 Rh (2 at 2.53 and 1 at 2.73 Å), 4 Ge (2 at 2.67 and 2 at 2.97 Å) and 4 Sr (2 at 3.28 and 2 at 3.33 Å)", "Ge3": "3 Rh (1 at 2.49 and 2 at 2.53 Å), 2 Ge at 2.67 Å and 4 Sr (1 at 3.12, 2 at 3.20 and 1 at 3.40 Å)"}, "lowest_mixture_of_other_formulas": [{"formula": "SrRhGe3", "space_group": "I4mm", "share_of_atoms": 0.5, "formation_energy_eV_per_atom": -0.603, "structure_is_by_analogy": true}, {"formula": "SrRh2Ge2", "space_group": "I4/mmm", "share_of_atoms": 0.5, "formation_energy_eV_per_atom": -0.85, "structure_is_from": "the Materials Project"}], "energy_above_that_mixture_meV_per_atom": 48}, "notes_on_the_results": {"notes": ["The relaxed crystal is itself among the listed phases, one from Alexandria.", "No lower state came from starting with parallel or opposed spins."]}, "run_times": {"relaxation_and_ground_state": ["The learned potential PET-MAD, first guess at the structure, which DFT may not use (20 atoms): 10 s on 4 vCPUs (Intel Xeon).", "r²SCAN single point, 3 runs (20 atoms): from 24 s (96 k-points, light settings) to 49 s (32 k-points, spin-polarised) on 4 vCPUs (Intel Xeon), summing to 1.7 min.", "r²SCAN single point, 8 runs: from 14 s (20 atoms, 288 k-points) to 77 s (40 atoms, 54 k-points, spin-polarised, light settings) on 16 vCPUs, summing to 4.8 min.", "r²SCAN relaxation (20 atoms, 135 k-points, 5 steps): 30 s on 16 vCPUs (Intel Xeon).", "r²SCAN single point with band energies (20 atoms, 144 k-points, bands at 122 k-points): 57 s on 16 vCPUs (Intel Xeon).", "Together these used 1.8 vCPU-hours."]}}